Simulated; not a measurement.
{"formula": "HfZr4O", "space_group": "C2/c", "property": "electric field gradients and quadrupole couplings", "method": {"name": "r²SCAN", "program": "dft", "known_error": "In our tests on 74 crystals, 83 quadrupole couplings of various elements lay typically 10% from the measured ones, and within 25% four times in five, though small ones can be far off."}, "notes": ["The gradients are for atoms at rest. Vzz is the tensor's principal value of largest size. A coupling is the size of eQVzz/h, for the isotope's tabulated quadrupole moment Q (Stone, IAEA, INDC(NDS)-0833, 2021). A site's number counts its element's sites in the structure's order.", "Spin–orbit coupling is left out, which can move the gradients at and beside Hf. In our tests it moved some heavy elements' by next to nothing, and Bi's in Bi₂Se₃ by over half."], "caution": "Some of these results are doubtful; see the notes after them.", "structure": {"cell": {"a": 14.233, "b": 5.654, "c": 6.08, "beta": 104.61}, "sites": [["Hf", "4e", 0, 0.0855, 0.25], ["Zr", "8f", 0.0995, 0.4111, 0.9483], ["Zr", "8f", 0.2021, 0.0786, 0.6532], ["O", "4c", 0.25, 0.25, 0]], "relaxed_in": "r²SCAN", "starting_structure": "a calculated one from the Alexandria database"}, "values": {"sites": {"Hf": {"Vzz_1e21_V_per_m2": 8.99, "asymmetry": 0.02, "isotope": "177Hf", "quadrupole_coupling_size_MHz": 732, "highest_NQR_line_MHz": 157}, "Zr1": {"Vzz_1e21_V_per_m2": -4.4, "asymmetry": 0.58, "isotope": "91Zr", "quadrupole_coupling_size_MHz": 18.7, "highest_NQR_line_MHz": 5.31}, "Zr2": {"Vzz_1e21_V_per_m2": -4.4, "asymmetry": 0.76, "isotope": "91Zr", "quadrupole_coupling_size_MHz": 18.7, "highest_NQR_line_MHz": 5.15}, "O": {"Vzz_1e21_V_per_m2": -0.44, "asymmetry": 0.53, "Vzz_axis": "at 50° to its shortest bond (to Zr)", "isotope": "17O", "quadrupole_coupling_size_MHz": 0.27, "highest_NQR_line_MHz": 0.077}}}, "ground_state": {"method": "r²SCAN", "program": "dft", "energy_above_hull_meV_per_atom": 24, "magnetic_order": "none"}, "notes_on_the_results": {"notes": ["By Löwdin's projections, O's p orbital along the axis of Vzz holds 1.65 electrons, and the two across it 1.64 each on average. These counts move charge from anions to cations, so they compare only between sites with like neighbours, and to about 0.03 electron. In our tests an imbalance of under 0.2 electron followed the gradient poorly.", "At Hf, Zr1 and Zr2, a coarser mesh of k-points may change the gradient by up to a quarter, or by 0.04 × 10²¹ V/m² where it is small."]}, "run_times": {"this_property": ["r²SCAN single point with electric field gradients, 2 runs (12 atoms): 25 s (880 k-points) and 27 s (405 k-points) on 16 vCPUs.", "r²SCAN single point (12 atoms, 405 k-points): 20 s on 16 vCPUs (AMD EPYC).", "Together these used 19 vCPU-minutes."]}}